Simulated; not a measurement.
{"formula": "RbCoNp2S4", "space_group": "Cmcm", "property": "orbital make-up of the electronic states", "method": {"name": "r²SCAN, with Löwdin's projections of the states", "program": "our DFT code", "known_error": "In our tests on 61 crystals, our DFT code and VASP agreed within 0.05 eV on a centre and 1 point on a share nine times in ten, but another choice of orbitals often changes a share by 10 to 60% of itself, and typically moves a centre by 0.1 eV, or by 0.3 for an early metal's d and 0.7 for a metal's p."}, "notes": ["Our DFT code projects the states on free atoms' orbitals, made orthogonal by Löwdin's method, and our own script averages over energy, so counts and shares are approximate.", "A shell's centre is the mean energy of the middle 80% of its filled states, over all its element's atoms, and its marks are the means around their 10% and 90% points. Its count includes its share of the bonds, so a formally empty shell has one too.", "Energies are from the Fermi level, and states are counted down to −12 eV, or −17 for Rb 4p, Np 6d and S 3p. A shell may have gaps between its marks, so its centre is a mean and needn't be a level. Weight in a distant band can pull a mark far out, and the centre too.", "In reality the 5f states of Np are much changed by spin–orbit coupling and by correlation, which are left out, so their figures are only a rough guide.", "Densities of states are of both spins, and are converged to about 5%, except beside narrow peaks and in dips. Those at the Fermi level are averaged over about 0.1 eV, so beside a steep edge they take in its tail.", "The empty d shell of Rb isn't projected on, though those of Ca, Sr and Ba are. So the other atoms' figures take in part of that weight, and can read up to about a fifth higher than they would beside one of those three.", "The rest of the states lies in shells that aren't named, such as most elements' outer s, or in no orbital, as between the atoms. Most metals' empty p shells aren't projected on, so their neighbours' counts and shares take in part of that weight.", "The d shell of Np is wide enough to take in part of the neighbours' states, so its weight in the filled states and at the Fermi level can be too high.", "These states are calculated without spin–orbit coupling, which would split Rb 4p.", "The remaining notes are on the crystal's structure and ground state.", "A partly filled 5f shell has several states in r²SCAN, and a calculation can end in one that is up to 0.1 eV per atom above the lowest, with another gap and another ranking of the magnetic orders. In our tests, r²SCAN's volumes for metals with moments on uranium, plutonium or americium ran from 6% too small to 15% too large.", "The ground state's moments on neptunium are the spins alone, without the orbital moments that spin–orbit coupling brings. The real moments on neptunium, and their order, may be quite different, and in many such metals they vanish.", "DFT can miss strong correlation in the 5f bands of neptunium, so the real states at the Fermi level may be quite different.", "Without a U, r²SCAN can turn an insulating sulfide or selenide with moments into a metal, as r²SCAN did GaV₄S₈ in our tests, though most such metals had no gap in HSE06 either.", "r²SCAN can give a metal moments that are too large, or that the real one lacks, and can choose the wrong order.", "r²SCAN puts the magnetic metals Cr, Fe and Co too low in energy beside many of their compounds, so this crystal's energy above the hull may be too high."], "caution": "The crystal's structure or ground state is in some doubt; see the notes after the results.", "values": {"filled_shells": {"Rb 4p": {"electrons_per_atom": 6.0, "centre_eV": -11.84, "lower_mark_eV": -12.0, "upper_mark_eV": -11.8}, "Co 3d": {"electrons_per_atom": 7.7, "centre_eV": -2.28, "lower_mark_eV": -4.7, "upper_mark_eV": -0.7}, "Np 6d": {"electrons_per_atom": 2.1, "centre_eV": null, "lower_mark_eV": null, "upper_mark_eV": -1.4}, "Np 5f": {"electrons_per_atom": 4.2, "centre_eV": -0.98, "lower_mark_eV": -2.4, "upper_mark_eV": -0.6}, "S 3p": {"electrons_per_atom": 4.7, "centre_eV": -4.05, "lower_mark_eV": -5.4, "upper_mark_eV": -2.5}}, "states_at_the_fermi_level_per_eV_per_atom": 0.2, "mean_states_per_eV_per_atom_in_ranges_from_the_fermi_level": {"−1.5 to 0 eV": 0.95, "−0.3 to 0 eV": 0.2, "0 to 0.3 eV": 0.19, "0 to 1.5 eV": 0.69}, "shares_at_the_fermi_level_percent": {"Co 3d": 43, "Np 5f": 24, "Np 6d": 17, "S 3p": 11, "the rest": 4}, "states_at_the_fermi_level_per_eV_per_atom_of_its_element": {"Co 3d": 0.7, "Np 6d": 0.14, "Np 5f": 0.19, "S 3p": 0.047}}, "structure": {"cell": {"a": 4.034, "b": 14.078, "c": 13.796}, "sites": [["Rb", "4c", 0, 0.1054, 0.25], ["Co", "4c", 0, 0.8378, 0.25], ["Np", "8f", 0, 0.3655, 0.0574], ["S", "4a", 0, 0, 0], ["S", "4c", 0, 0.42, 0.25], ["S", "8f", 0, 0.2594, 0.6138]], "relaxed_in": "r²SCAN", "starting_structure": "a calculated one from the Alexandria database"}, "ground_state": {"method": "r²SCAN", "program": "our DFT code", "energy_above_hull_meV_per_atom": 31, "magnetic_order": "ferrimagnetic", "kind_of_order_is_decided_in_this_method": false}, "notes_on_the_results": {"notes": ["Part of Np 6d lies far down, among the s bands, which pull its lower mark down to −13.6 eV, and can pull its centre too, which comes out at −5.11 eV, so neither is given as a value.", "Within 1.5 eV of the Fermi level the density of states, per eV and atom and averaged over about 0.1 eV, is highest (1.97) at −1.00 eV. It stays above half of that from −1.28 to −0.63 eV. Within 1.5 eV of the Fermi level it is lowest (0.16) at +0.40 eV.", "The remaining notes are on the crystal's structure and ground state.", "The magnetic order is undecided, since the runs disagree on how the lowest states rank.", "Against the structure on which the magnetic orders were first compared, the lowest one's relaxation strains the crystal by up to 1.5% and shifts atoms by up to 0.11 Å."]}, "run_times": {"this_property": ["Our DFT code, r²SCAN single point with density of states (16 atoms, 243 k-points, 1,445-point k-mesh for the density of states, spin-polarised): 16 min on 16 vCPUs (Intel Xeon)."]}}